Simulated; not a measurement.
{"formula": "Ti3MnC2As2", "space_group": "P3m1", "property": "plasma frequency and Fermi velocity", "method": {"name": "r²SCAN", "program": "The DFT code and BoltzTraP2 26.3.1", "known_error": "In our tests on 28 metals, its plasma frequencies missed the measured ones by 13% in the median and were mostly too high, most of all in the magnets Fe and FeSn, at 1.7 and 2.6 times the measured."}, "notes": ["BoltzTraP2 interpolated the bands from 216 irreducible k-points. The sums over the Fermi surface are at 300 K, without spin–orbit coupling. The plasma frequency is Drude's, unscreened. All electrons are taken to have one mean free path λ, which isn't calculated. Correlations that make electrons heavier are left out.", "These are the figures of the magnetic order that is given, and can change much with that order.", "The remaining notes are on the crystal's structure and ground state.", "r²SCAN can give a metal moments that are too large, or that the real one lacks, and can choose the wrong order."], "caution": "The crystal's structure or ground state is in some doubt; see the notes after the results.", "values": {"plasma_frequency_eV": 3.02, "rms_fermi_velocity_1e5_m_per_s": 3.01, "resistivity_times_mean_free_path_1e-16_ohm_m2": 17.5, "lowest_plasma_frequency_eV": 2.95, "highest_plasma_frequency_eV": 3.05, "resistivity_times_mean_free_path_along_best_axis_1e-16_ohm_m2": 17.2, "resistivity_times_mean_free_path_along_worst_axis_1e-16_ohm_m2": 18.1, "spin_polarisation_of_current_percent": -5}, "structure": {"cell": {"a": 3.196, "c": 11.556}, "sites": [["Ti", "1a", 0, 0, 0], ["Ti", "1a", 0, 0, 0.3188], ["Ti", "1b", "1/3", "2/3", 0.5147], ["Mn", "1b", "1/3", "2/3", 0.8193], ["C", "1c", "2/3", "1/3", 0.4169], ["C", "1c", "2/3", "1/3", 0.9062], ["As", "1a", 0, 0, 0.6785], ["As", "1b", "1/3", "2/3", 0.1595]], "relaxed_in": "r²SCAN", "starting_structure": "a calculated one from the Open Quantum Materials Database"}, "ground_state": {"method": "r²SCAN", "program": "dft", "energy_above_hull_meV_per_atom": 93, "magnetic_order": "ferromagnetic", "kind_of_order_is_decided_in_this_method": false}, "notes_on_the_results": {"notes": ["The plasma frequency is 3.05 eV in the ab plane and 2.95 along c, with a root mean square of 3.02.", "The resistivity times λ is 17.2 × 10⁻¹⁶ Ω m² in the ab plane and 18.1 along c, with a harmonic mean of 17.5.", "The mean plasma frequency is 2.08 eV for the majority spin and 2.18 eV for the minority spin, which add in squares. In these sums the two spins have 0.23 and 0.26 states per eV and atom, with root-mean-square velocities of 3.02 and 3.00 × 10⁵ m/s. With one relaxation time, the current's spin polarisation is 5%, in favour of the minority spin.", "The remaining notes are on the crystal's structure and ground state.", "The magnetic order is undecided, since the lowest states are too close to rank with confidence."]}, "run_times": {"this_property": ["r²SCAN single point with band energies, 3 runs (8 atoms, 1,152 k-points, spin-polarised): from 26 s (bands at 100 k-points) to 44 s (bands at 320 k-points) on 16 vCPUs (Intel Xeon), summing to 1.8 min.", "BoltzTraP2, band interpolation and Boltzmann transport, 2 runs (8 atoms, 11 bands): 4 s (100 irreducible k-points) and 6 s (216 irreducible k-points) on 4 vCPUs (Intel Xeon).", "Together these used 29 vCPU-minutes."]}}